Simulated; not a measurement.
{"formula": "Ti2CoRh", "space_group": "P4/mmm", "property": "magnetic ground state among collinear orders", "method": {"name": "r²SCAN", "program": "dft", "known_error": "On metals of V to Ni other than oxides and halides in our tests, it told rightly whether a magnet has a net moment or is an antiferromagnet in 82 of 96, made strong magnets' net moments 14% too large on average, and gave moments to 13 of 22 that have no magnetic order. Its competing phases and elements may have used any of our builds. Put on one zero, their energies agreed within 0.13 meV per atom in nine of ten, but about one magnetic run in fifty ended in another state."}, "notes": ["The moments are spins alone, and a site's is that within a sphere whose radius is about 0.4 of its atom's shortest bond.", "Plain r²SCAN's moments in the antiferromagnetic metals that we tested were about right where the measured ones are large, but 1 to 2 μB too high where those are about 2 μB or less. Plain r²SCAN also gives moments, small or large, to many metals that have no magnetic order."], "caution": "Some of these results are doubtful; see the notes after them.", "structure": {"cell": {"a": 3.001, "c": 6.24}, "sites": [["Ti", "2g", 0, 0, 0.2383], ["Co", "1c", 0.5, 0.5, 0], ["Rh", "1d", 0.5, 0.5, 0.5]], "relaxed_in": "r²SCAN", "starting_structure": "a calculated one from the Alexandria database"}, "values": {"magnetic_order": "antiferromagnetic", "kind_of_order_is_decided_in_this_method": true, "net_moment_μB_per_formula_unit": 0.0, "site_moments_μB": {"Ti": [0.09, -0.09], "Co": [1.55, -1.55]}, "list_of_orders": [{"order": "parallel spins", "energy_meV_per_magnetic_atom": 0}, {"order": "the ground state's order (spins opposed in none of the Co–Co pairs at 3.03 Å, none at 4.29 Å, none at 6.06 Å and all at 6.11 Å)", "energy_meV_per_magnetic_atom": 4.0}, {"order": "spins opposed in 1/4 of the Co–Co pairs at 3.03 Å, half at 4.29 Å, half at 6.06 Å and none at 6.11 Å", "energy_meV_per_magnetic_atom": 15.5}, {"order": "spins opposed in half of the Co–Co pairs at 3.03 Å, half at 4.29 Å, all at 6.06 Å and all at 6.11 Å", "energy_meV_per_magnetic_atom": 28}, {"order": "spins opposed in all of the Co–Co pairs at 3.03 Å, none at 4.29 Å, none at 6.06 Å and none at 6.11 Å", "energy_meV_per_magnetic_atom": 43}]}, "ground_state": {"method": "r²SCAN", "program": "dft", "energy_above_hull_meV_per_atom": 0}, "notes_on_the_results": {"notes": ["By their coarse meshes of k-points, the list's energies can be several meV off.", "Spins are parallel out to 6.00 Å, and opposed in all of the Co–Co pairs at 6.24 Å and in none at 6.71 Å. The spins form alternating (001) layers, 6.2 Å apart.", "This is the lowest state found from nine collinear starts. The list's distances and energies, per Co, are from rougher runs with fewer k-points, on the structure relaxed from parallel spins. With the two compared states relaxed and with the full k-points, this state lies 10.7 meV per Co below parallel spins. The list leaves out further states, from +41 up.", "This order ends lower than in the list, after a relaxation that strains the crystal by up to 2.0%."]}}